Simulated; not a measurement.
{"formula": "AgMnBr6", "space_group": "C2/m", "property": "relaxed structure and formation energy", "method": {"name": "r²SCAN+U+rVV10 (U = 1.7 eV on Mn)", "program": "dft", "known_error": "On oxides and halides with a U in our tests, it missed measured formation enthalpies by 0.03 eV per atom and volumes by 2% on average. Its competing phases and elements may have used any of our builds. Put on one zero, their energies agreed within 0.13 meV per atom in nine of ten, but about one magnetic run in fifty ended in another state."}, "notes": ["A learned potential took the relaxation's first steps, and DFT finished it. No distortion of lower symmetry was looked for, except any that an order of spins or orbitals brings, so the crystal may be unstable against one.", "The hull is built from a list of measured and predicted phases of these elements, in the same method. Most of those were relaxed by a learned potential and then loosely by DFT, which in a few left the potential's cell as it was.", "The energies of the metals with a U, and of O₂, F₂ and Cl₂, each have a shift that is fitted to measured formation enthalpies.", "The states at the Fermi level are averaged over about 0.1 eV.", "A label such as Br1 counts that element's sites, in the structure's order.", "The formation energy is relative to fcc Ag, Mn's fitted energy and solid Br₂.", "Our list of phases has no other structure of this formula, so none was compared.", "r²SCAN+U+rVV10 can choose the wrong magnetic order, or give one to a crystal that really has none."], "caution": "Some of these results are doubtful; see the notes after them.", "structure": {"cell": {"a": 6.712, "b": 10.758, "c": 6.665, "beta": 106.37}, "sites": [["Ag", "2a", 0, 0, 0], ["Mn", "2c", 0, 0, 0.5], ["Br", "4i", 0.3421, 0, 0.7538], ["Br", "8j", 0.1307, 0.1649, 0.2727]], "relaxed_in": "r²SCAN+U+rVV10 (U = 1.7 eV on Mn)", "before_relaxation": {"source": "a calculated one from the Alexandria database", "space_group": "C2/m", "cell": {"a": 7.513, "b": 11.197, "c": 6.782, "beta": 107.58}, "sites": [["Ag", "2a", 0, 0, 0], ["Mn", "2c", 0, 0, 0.5], ["Br", "4i", 0.3, 0, 0.7655], ["Br", "8j", 0.1141, 0.1559, 0.3071]]}}, "values": {"formation_energy_eV_per_atom": -0.462, "energy_above_hull_meV_per_atom": 127, "band_gap_eV": 0.0, "states_at_fermi_level_per_eV_per_atom": 0.29, "unenhanced_sommerfeld_coefficient_mJ_per_K2_per_mol_of_atoms": 0.67, "density_g_per_cm3": 4.62, "volume_Å3_per_atom": 28.86, "magnetic_order": "ferromagnetic", "kind_of_order_is_decided_in_this_method": false, "net_moment_μB_per_formula_unit": 3.9, "dimensions_of_bonding": 1, "is_polar": false, "nearest_neighbours_Å": {"Mn–Br": 2.44, "Ag–Br": 2.51}, "neighbours": {"Ag": "6 Br (4 at 2.51 and 2 at 3.18 Å) [AgBr₆ octahedron, uneven bonds, angles 77 to 103°]", "Mn": "6 Br (2 at 2.44 and 4 at 2.64 Å) [MnBr₆ octahedron, angles 85 to 95°]", "Br1": "1 Mn at 2.44 Å and 1 Ag at 3.18 Å (Mn–Br–Ag 71°)", "Br2": "1 Ag at 2.51 Å and 1 Mn at 2.64 Å (Ag–Br–Mn 81°)"}, "shortest_distances_of_other_pairs_Å": {"Ag–Mn": 3.33}, "lowest_mixture_of_other_formulas": [{"formula": "MnBr2", "space_group": "P-3m1", "share_of_atoms": 0.375, "formation_energy_eV_per_atom": -1.259, "structure_is_from": "the Materials Project"}, {"formula": "Br2", "share_of_atoms": 0.333}, {"formula": "Ag3Br4", "space_group": "C2/m", "share_of_atoms": 0.292, "formation_energy_eV_per_atom": -0.397, "structure_is_by_analogy": true}], "energy_above_that_mixture_meV_per_atom": 127}, "notes_on_the_results": {"notes": ["Through its 6 Br, Ag shares faces with 2 Mn. Through its 6 Br, Mn shares faces with 2 Ag.", "The strongest bonds, judged by their lengths, form chains, and the shortest contact between those is Br–Br at 3.37 Å.", "The magnetic order is undecided, since the lowest states are too close to rank with confidence.", "Occupations of the d shells' natural orbitals, out of 1 for each spin, with U = 1.7 eV on Mn: Mn, majority 1.00 × 3, 0.98, 0.75 and minority 0.23, 0.14, 0.06 × 2, 0.03.", "The electrons with a U may settle in several states, and this is the lowest that a search found in this cell.", "It has no gap, as the valence and conduction bands overlap, by at least 0.33 eV.", "The crystal comes out as a metal with its U, which suits insulators: a U favours moments, and an order of charges or orbitals that would open a gap can be missed."]}, "run_times": {"relaxation_and_ground_state": ["The learned potential PET-OMat, first guess at the structure, which DFT may not use (8 atoms): 7 s on 4 vCPUs (Intel Xeon).", "r²SCAN+U+rVV10 single point, 19 runs (8 atoms, spin-polarised): from 10 s (3×3×3 k-mesh, light settings) to 54 s (84 k-points, light settings) on 4 vCPUs, summing to 6.9 min.", "r²SCAN+U+rVV10 single point, 13 runs (spin-polarised, light settings): from 6 s (16 atoms, 48 k-points) to 37 s (32 atoms, 24 k-points) on 16 vCPUs, summing to 3.5 min.", "r²SCAN+U+rVV10 search for the lowest filling of the orbitals, 2 runs (8 atoms, spin-polarised, light settings): 22 s (18 k-points) and 31 s (12 k-points) on 4 vCPUs (Intel Xeon).", "r²SCAN+U+rVV10 relaxation, 4 runs (spin-polarised): from 17 s (8 atoms, 150 k-points, 10 steps) to 82 s (16 atoms, 189 k-points, 6 steps) on 16 vCPUs, summing to 3.0 min.", "r²SCAN+U+rVV10 single point with band energies, 2 runs (8 atoms, 378 k-points, spin-polarised): 19 s (bands at 33 k-points) and 40 s (bands at 269 k-points) on 16 vCPUs (Intel Xeon).", "Together these used 2.5 vCPU-hours."]}}